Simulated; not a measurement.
{"formula": "Cs3Cr2I9", "space_group": "P6_3/mmc", "property": "band gap and magnetic moments under pressure", "method": {"name": "r²SCAN+U+rVV10 (U = 1 eV on Cr), from cells of slightly less and more volume with the shape and atoms relaxed, at 0 K", "program": "dft", "known_error": "In our tests of r²SCAN on nine mostly stiff crystals without moments, the gap's dE/d ln V was on average 1.0 eV from the measured one and its dE/dP 7 meV per GPa, though a soft crystal's error per GPa can be many times that, and those tests say nothing of a magnet's slopes."}, "notes": ["The slopes leave out spin–orbit coupling, which can change them.", "The remaining notes are on the crystal's structure and ground state.", "In our tests on five chlorides and bromides, the gap in r²SCAN with a U was up to 1.5 eV too narrow.", "With spin–orbit coupling a gap in r²SCAN+U+rVV10 is usually too narrow, so it needn't be nearer the real one than the gap without.", "r²SCAN+U+rVV10 can choose the wrong magnetic order, or give one to a crystal that really has none."], "caution": "Some of these results are doubtful; see the notes after them.", "values": {"gap_slope_with_pressure_meV_per_GPa": -82.2, "gap_slope_with_log_volume_eV": 1.13, "least_direct_gap_slope_with_log_volume_eV": 0.98, "log_moment_slope_with_log_volume": 0.14, "hydrostatic_bulk_modulus_GPa": 13.7}, "structure": {"cell": {"a": 8.03, "c": 20.145}, "sites": [["Cs", "2b", 0, 0, 0.25], ["Cs", "4f", "1/3", "2/3", 0.0734], ["Cr", "4f", "1/3", "2/3", 0.6615], ["I", "6h", 0.5089, 0.0178, 0.25], ["I", "12k", 0.1713, 0.3426, 0.5882]], "relaxed_in": "r²SCAN+U+rVV10 (U = 1 eV on Cr)", "starting_structure": "a measured one from the Crystallography Open Database"}, "ground_state": {"method": "r²SCAN+U+rVV10", "program": "dft", "energy_above_hull_meV_per_atom": 0, "band_gap_eV": 1.1, "band_gap_with_spin_orbit_eV": 0.95, "magnetic_order": "antiferromagnetic"}, "notes_on_the_results": {"notes": ["With 2% less and more volume (steps of 0.02 in ln V), and the shape and atoms relaxed, in the same magnetic order, the pressure changes by +0.29 and −0.25 GPa, which is a bulk modulus of 13.7 GPa. Each 1% of volume changes a by 0.31% and c by 0.37%.", "The r²SCAN+U+rVV10 gap changes by −22 meV when squeezed and by +23 meV when stretched, so dE/d ln V is 1.13 eV and dE/dP is −82.2 meV per GPa.", "The least direct gap changes by −19 meV when squeezed and by +20 meV when stretched, so its dE/d ln V is 0.98 eV and its dE/dP is −71.8 meV per GPa.", "The integral of the spin density's size, which is 0.59 μB per atom, changes by −0.29% when squeezed and by +0.25% when stretched, so d ln m/d ln V is 0.14.", "A slope of under 1 eV in the volume is within the method's error, so even its sign is unsure.", "The remaining notes are on the crystal's structure and ground state.", "The ground state's band edges weren't searched for again with spin–orbit coupling, so its gap with that may be too wide."]}, "run_times": {"this_property": ["r²SCAN+U+rVV10 relaxation in a fixed cell, 6 runs (56 atoms, 24 k-points, spin-polarised): from 1.7 min (1 step) to 2.8 min (3 steps) on 16 vCPUs (AMD EPYC), summing to 14 min.", "r²SCAN+U+rVV10 single point with band energies, 3 runs (56 atoms, 24 k-points, bands at 22 k-points, spin-polarised): 2.2 to 2.8 min each on 16 vCPUs (AMD EPYC), summing to 7.5 min.", "Together these used 5.8 vCPU-hours."]}}